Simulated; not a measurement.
{"property": "capture of carriers at a defect's level", "host": "monoclinic HfO₂", "formula": "HfO2", "space_group": "P2_1/c", "defect": "Y on a site of Hf next to a vacancy of O", "symbol": "Y_Hf–v_O", "level": "(-1/-2)", "lies_on": "site 2 of O's 2 kinds (3 Hf at a mean 2.08 Å in the crystal)", "series": ["Capture at the levels of Y_Hf–v_O in monoclinic HfO₂", "Capture at the (-1/-2) level of Y_Hf in monoclinic HfO₂, alone and with a neighbouring defect", "Capture at the (-1/-2) level of v_O in monoclinic HfO₂, alone and with a neighbouring defect"], "method": "Every value is calculated by DFT, and not measured, in our plane-wave PAW DFT code. Each is under its method's name: the screened hybrid HSE06; DD-r²SCAN, which is r²SCAN with a share of 1/ε∞ = 0.22 of unscreened exact exchange; the middle-range hybrid HISS; or plain r²SCAN, whose gap is too narrow. The cell has 144 sites, on r²SCAN's lattice, with one mean-value k-point and smooth cutoffs centred on 510 eV (HSE06 and HISS) and 540 eV (DD-r²SCAN and r²SCAN). Each charge's start came from a search of many sites, shapes and spins in r²SCAN and HSE06, on an earlier build. HSE06 relaxed those starts. To find two states that a downhill path joins, one charge's structure is then given the other charge and relaxed. Each method relaxed both states at those spins, and followed each along the line through the minima, with closed shells kept unpolarised. Lower electronic states were searched for at both minima's structures, and not at the other points. The points take a looser SCF tolerance than the default, which moved a test's energy by under 0.2 meV. Where the carrier leaves its orbital on the defect, the difference of the two curves is extended as a straight line. Levels have Kumagai and Oba's correction (Phys. Rev. B 89, 195205), and count from that method's own band edges. The ions beyond the cell are added, as a second vibration that a point charge displaces, to the relaxation energies, Huang–Rhys factors, light, barriers and cross-sections. Cross-sections follow Alkauskas, Yan and Van de Walle (Phys. Rev. B 90, 075202), on each method's anharmonic curves. All take HSE06's electron–phonon coupling with the bands within 26 meV of the edge, uncorrected for the cell's charge, and a point charge's Sommerfeld factor at HSE06's harmonic mean mass. That analysis is by our own code. There is no spin–orbit coupling, dispersion term, vibrational entropy or narrowing of the gap by vibrations.", "lab_check": {"result": "This kind missed most of the marks that were set before it was compared with measurements. Only its levels passed. The figures are HSE06's, mostly for Si, Ge and GaN, and no gate oxide or silicon nitride was checked.", "levels": "Passed in HSE06 and DD-r²SCAN, and missed in the other two. 55 of 57 were found, and missed by 0.13 eV on average (10% of the gap), and by up to 0.67. DD-r²SCAN's missed by 0.13, HISS's by 0.18 and r²SCAN's by 0.28. Differences within a host missed by 0.14 eV, which is 90% of their mean size, though those over 0.2 eV had the right sign in 93% of pairs. The only three in oxides (Ga₂O₃ and ZnO) were all about 0.4 eV too shallow (34 to 71% of their depth). HSE06's gaps of GaN and AlN are 8% too narrow, and the other hybrids' 5 to 16% too wide. Oxides' gaps may be further off.", "relaxation_energies": "Missed. 20 were too large by 0.17 eV on average (53% of the measured mean), as an offset and not a factor, and the other hybrids' were larger still. In GaN about 0.07 eV of that comes from how the measured ones are defined. Changes within a host were good to 28%, and those over 0.1 eV had the right sign in 96% of pairs. Ten phonon energies were 37% too low, largely as they leave out the ions beyond the cell.", "light": "Missed. All 16 energies were too low, by 0.45 eV on average (17%; DD-r²SCAN's missed by 12% and HISS's by 11%) and by up to 1.3 in ZnO, though changes over 0.2 eV within a host all had the right sign. Ten widths in GaN were within 11% on average, but their order was unreliable.", "cross_sections": "Missed badly. 30 of 44 got a value. The 16 that release under three times their relaxation energy were off by a median factor of 10, and by up to 10⁵. The other 14 were off by a median factor of about 6,000, and by up to 10¹⁰ or more, nearly all too low, as were all 7 at attractive centres.", "barriers": "Missed. The cross-sections' own had a value for only 11, which missed by 0.02 eV on average, or as much as their size. Of the 16 classical barriers on the curves, 8 were under 0.1 eV, and the rest were 0.12 to 2.3 eV. So a high barrier or a small cross-section here doesn't show that the real capture is slow."}, "known_error": "A random sample, of 69 levels of 25 defects, was repeated in HSE06 in a cell about twice as large, at one k-point. In gaps over 2 eV the levels moved by 0.3% of the gap on average, the relaxation energies by 1.5% of their mean and the barriers by 5% of theirs. In narrower gaps those were 1.3%, 7% and 27%, the last mostly in a few cases. Cross-sections typically moved under twofold, but at worst by over 10⁵ (in Ge). By the later, fuller set of those repeats, about one in nine distances between the minima, and one in seven Huang–Rhys factors, moved by 10% or more. Searching 26 crossings in all coordinates changed their barriers by about 20% of their mean, and lowered 5 by over 0.1 eV. In a small cell, VASP's HSE06 repeated 172 sums of the two relaxation energies to 0.3% of their mean in the wider gaps, and to 0.5% in the narrower. In one more it ended in another electronic state, and was 55% higher. A barrier that rests on an extended curve is rough. Searching 61 defects again, with three times the random moves, found a lower state at 7 of their 183 stable charges (4%).", "definitions": "Q is the mass-weighted distance along the straight line from the higher charge's minimum (x = 0) to the lower's (x = 1). A charge's relaxation energy is its energy at the other's structure above its own minimum. Its phonon energy is from the cell's curvature along Q about that minimum, and its Huang–Rhys factor counts the phonons in its relaxation. A barrier on the curves is the least classical energy at which the two states meet, with the carrier at its band's edge. Tunnelling or a crossing off the line can make a real activation energy far lower, and a repulsive centre's field adds to it. Marcus's is (released − λ)²/4λ, for the mean relaxation energy λ, where the two are within twofold. A capture is inverted if it releases more than the final charge's relaxation energy. Light's energies are vertical ones, between the level and that band's edge. They're given where they lie in the gap and both charges keep the carrier on the defect, and don't show that it glows. A width is at half height, for a Gaussian. It takes one vibration along the line for all those in the cell, and so is narrower than they would give wherever soft and stiff ones both take part. A cross-section is for direct capture by many phonons alone, into one final structure, and is the coefficient over √(3kT/m), with the density-of-states mass. It leaves out capture through excited or hydrogen-like states, other vibrations, Auger capture and light, so a real one can be far larger. The carrier is taken to be in its band, though many oxides trap holes by themselves. A host's atom between the sites, with an empty site beside it, has sometimes just swung aside by about 1 Å, with its bonds whole. A small v is a vacancy.", "notes_with_values_in_HSE06_unless_they_name_another_method": ["In this host HSE06 traps a hole with no defect, about 0.11 eV from its band's edge. So a defect binds one only by as much as its level is deeper than that.", "Some of these results are doubtful; see the notes after them."], "band_gap_eV": {"HSE06": 5.72, "DD-r²SCAN": 6.58, "HISS": 6.58, "r²SCAN": 4.59}, "level_above_valence_band_eV": {"HSE06": 5.6, "DD-r²SCAN": 6.08, "HISS": 6.34, "r²SCAN": 4.72}, "distance_between_the_minima_u½Å": {"HSE06": 2.04, "DD-r²SCAN": 2.09, "HISS": 2.08, "r²SCAN": 1.93}, "longest_move_of_an_atom_Å": {"HSE06": 0.12, "DD-r²SCAN": 0.12, "HISS": 0.12, "r²SCAN": 0.11}, "part_of_each_relaxation_energy_from_ions_beyond_the_cell_eV": 0.28, "states": [{"charge": -1, "net_spin_μB": 0, "structure_in_HSE06": "One Y lies on a 7-fold site of Hf, with 6 O at 2.16 to 2.39 Å. A 3-fold site of O is empty, 1.94 Å from the Y.", "relaxation_energy_eV": {"HSE06": 0.82, "DD-r²SCAN": 0.87, "HISS": 0.88, "r²SCAN": 0.74}, "phonon_energy_meV": {"HSE06": 32, "DD-r²SCAN": 33, "HISS": 34, "r²SCAN": 32}, "Huang_Rhys_factor": {"HSE06": 20.0, "DD-r²SCAN": 21.0, "HISS": 21.0, "r²SCAN": 18.0}}, {"charge": -2, "net_spin_μB": 1, "structure_in_HSE06": "One Y lies on a 7-fold site of Hf, with 6 O at 2.16 to 2.41 Å. A 3-fold site of O is empty, 1.92 Å from the Y.", "relaxation_is_a_rough_one_from_an_extended_curve_in": "HSE06, DD-r²SCAN, HISS and r²SCAN", "relaxation_energy_eV": {"HSE06": 0.71, "DD-r²SCAN": 0.78, "HISS": 0.79, "r²SCAN": 0.62}, "phonon_energy_meV": {"HSE06": 31, "DD-r²SCAN": 32, "HISS": 33, "r²SCAN": 29}, "Huang_Rhys_factor": {"HSE06": 17.0, "DD-r²SCAN": 19.0, "HISS": 19.0, "r²SCAN": 15.0}}], "electron_capture": {"reaction": "Y_Hf–v_O(-1) + e⁻ → Y_Hf–v_O(-2)", "centre": "repulsive", "energy_released_eV": {"HSE06": 0.12, "DD-r²SCAN": 0.5, "HISS": 0.23, "r²SCAN": -0.14}, "barrier_rests_on_an_extended_curve_in": "DD-r²SCAN", "barrier_on_the_curves_eV": {"DD-r²SCAN": 0.03}, "Marcus's_barrier_eV": {"HSE06": 0.13, "DD-r²SCAN": 0.03, "HISS": 0.11, "r²SCAN": 0.25}, "absorbed_light_that_frees_the_carrier_eV": {"HSE06": 0.94, "DD-r²SCAN": 1.36, "HISS": 1.11, "r²SCAN": 0.6}, "direct_multiphonon_cross_section_at_300_K_cm²": {"HSE06": 1e-18, "DD-r²SCAN": 6.9e-17, "HISS": 3e-18, "r²SCAN": 6.4e-21}, "its_range_among_the_hybrids_in_decades": 1.8, "in_HSE06": {"coupling_eV_per_u½Å": 0.04, "coupling_taken_at": "Y_Hf–v_O(-2)", "Sommerfeld_factor_at_300_K": 0.009, "coefficient_at_300_K_cm³_per_s": 9.6e-12, "cross_section_cm²": {"150 K": 3.3e-20, "450 K": 5.5e-18}, "its_activation_energy_near_300_K_eV": 0.12}}, "hole_capture": {"reaction": "Y_Hf–v_O(-2) + h⁺ → Y_Hf–v_O(-1)", "centre": "attractive", "energy_released_eV": {"HSE06": 5.6, "DD-r²SCAN": 6.08, "HISS": 6.34, "r²SCAN": 4.72}, "barrier_on_the_curves_eV": {"HSE06": "over 2.5", "DD-r²SCAN": "over 2.5", "HISS": "over 2.5", "r²SCAN": "over 2.5"}, "Marcus's_barrier_eV": {"HSE06": "over 2.5", "DD-r²SCAN": "over 2.5", "HISS": "over 2.5", "r²SCAN": "over 2.5"}, "emitted_light_eV": {"HSE06": 4.78, "DD-r²SCAN": 5.22, "HISS": 5.46, "r²SCAN": 3.98}, "its_width_at_0_K_eV": {"HSE06": 0.48, "DD-r²SCAN": 0.49, "HISS": 0.5, "r²SCAN": 0.47}, "doubts_on_the_cross_section": "In HSE06 the capture releases over three times its relaxation energy, where one vibration gives far too little, and other routes usually take over. An attractive centre often captures much faster through its hydrogen-like states.", "direct_multiphonon_cross_section_at_300_K_cm²": {"HSE06": "under 1e-24", "DD-r²SCAN": "under 1e-24", "HISS": "under 1e-24", "r²SCAN": "under 1e-24"}, "in_HSE06": {"coupling_eV_per_u½Å": 0.007, "coupling_taken_at": "Y_Hf–v_O(-2)", "Sommerfeld_factor_at_300_K": 30.0}}, "agreement_between_methods": {"the_level_lies": {"in the gap's upper half": "HSE06, DD-r²SCAN and HISS", "outside the gap": "r²SCAN"}, "the_lower_barrier_on_the_curves_is": {"the electron's": "HSE06, DD-r²SCAN, HISS and r²SCAN"}, "the_electron's_capture_is": {"not inverted": "HSE06, DD-r²SCAN, HISS and r²SCAN"}, "the_hole's_capture_is": {"inverted": "HSE06, DD-r²SCAN, HISS and r²SCAN"}, "range_of_λ_among_the_hybrids_as_percent_of_its_mean": 10}, "atoms_in_HSE06": {"orbital_that_takes_the_carrier": "By Löwdin's projections at x = 0.5 and one k-point, which can make like atoms differ, it has 39% on Hf1 (mostly d), 14% on Hf3 (mostly d), 7% on Hf2 (mostly d) and 6% on Hf4 (mostly d), and 6% on the half of the atoms that is furthest from the defect.", "bonds_and_near_distances_that_change_most_Å_from_-1_to_-2": ["Hf5–O11 2.256 → 2.160", "Hf2–Hf1 3.327 → 3.232", "O13–Hf1 2.371 → 2.457", "Hf1–Y1 3.718 → 3.640", "O7–Hf3 2.251 → 2.175", "Hf1–O11 2.162 → 2.221", "Hf1–O12 2.152 → 2.207", "Hf1–O9 2.052 → 2.106", "Hf2–Y1 3.276 → 3.243"], "shortest_distances_between_a_vacancy's_neighbours_Å": ["Hf–Y 3.28 → 3.24 (3.31 in the perfect crystal)", "Hf–Hf 3.33 → 3.23 (3.41 in the perfect crystal)", "Hf–Y 3.72 → 3.64 (3.91 in the perfect crystal)"], "columns": "atom | place at x = 0, in Å from the defect's middle | move to x = 1, in Å | moments at x = 0 and 1, in μB | Bader charges likewise", "nearest_atoms": ["Y1 | -0.82 0.50 -0.14 | 0.03 -0.01 -0.01 | 0.00 0.02 | 2.13 2.12", "Hf1 | 1.96 -1.95 -0.50 | 0.00 0.07 0.01 | 0.00 0.39 | 2.07 1.82", "Hf2 | 1.57 0.14 2.06 | 0.00 -0.03 -0.03 | 0.00 0.06 | 2.31 2.20", "O1 | 0.32 2.17 -0.89 | -0.02 0.03 0.01 | 0.00 0.00 | -1.37 -1.38", "O2 | -0.11 1.23 1.83 | 0.01 0.00 -0.01 | 0.00 0.00 | -1.38 -1.38", "O3 | -1.63 -0.97 -1.61 | 0.00 0.00 0.00 | 0.00 0.00 | -1.42 -1.42", "O4 | -2.06 -1.04 1.10 | 0.00 0.00 0.00 | 0.00 0.00 | -1.42 -1.42", "O5 | -2.51 1.72 0.90 | 0.01 -0.01 -0.01 | 0.00 0.00 | -1.42 -1.42", "O6 | -2.06 1.66 -1.82 | 0.00 0.00 -0.01 | 0.00 0.00 | -1.41 -1.42", "O7 | 3.13 -0.97 1.08 | 0.07 0.01 0.03 | 0.00 0.03 | -1.43 -1.45", "O8 | 1.20 -1.29 -2.36 | 0.01 -0.02 -0.03 | 0.00 0.02 | -1.39 -1.39", "O9 | 0.25 -3.04 -0.80 | -0.02 0.00 -0.01 | 0.00 0.02 | -1.38 -1.38", "O10 | 0.40 -1.37 2.75 | -0.03 0.03 0.07 | 0.00 0.03 | -1.38 -1.38", "O11 | 3.54 -0.89 -1.52 | 0.09 -0.03 -0.06 | 0.00 0.04 | -1.42 -1.44", "Hf3 | 4.20 0.59 -0.13 | -0.07 -0.03 -0.01 | 0.00 0.15 | 2.77 2.67", "O12 | 2.64 -3.48 0.85 | 0.02 0.01 0.01 | 0.00 0.01 | -1.41 -1.42", "Hf4 | 2.42 0.15 -3.16 | 0.00 -0.01 0.03 | 0.00 0.06 | 2.77 2.73", "O13 | 3.10 -3.58 -1.78 | 0.02 -0.02 0.00 | 0.00 0.01 | -1.41 -1.40", "Hf5 | 4.64 -2.45 -2.73 | -0.01 0.00 -0.01 | 0.00 0.01 | 2.76 2.76"]}, "curves_in_HSE06": {"columns": "x | Q in u½Å | the cell's energy in eV above its own minimum, of Y_Hf–v_O(-1) | of Y_Hf–v_O(-2). Brackets mark a point that the curve leaves out, as one charge's electrons are changing their state there or before it, and a dash one that wasn't obtained.", "points": ["-2.29 | -4.67 | 2.587 | –", "-1.66 | -3.39 | 1.393 | –", "-1.08 | -2.20 | 0.595 | –", "-0.52 | -1.05 | 0.138 | (0.538)", "0.00 | 0.00 | 0.000 | (0.380)", "0.25 | 0.51 | 0.033 | 0.244", "0.50 | 1.02 | 0.132 | 0.114", "0.75 | 1.53 | 0.297 | 0.029", "1.00 | 2.04 | 0.531 | 0.000", "1.55 | 3.15 | 1.282 | 0.151", "2.09 | 4.25 | 2.345 | 0.610", "2.63 | 5.36 | 3.751 | 1.407", "3.19 | 6.51 | 5.566 | 2.607"]}, "host_crystal": {"primitive_cell_Å": ["5.1136 0.0000 -0.0068", "0.0000 5.1816 0.0000", "-0.8647 0.0000 5.2237"], "supercell_matrix": [[-1, 2, -1], [1, 2, 1], [2, -1, -1]], "nearest_image_Å": 12.4, "means_over_directions_in_r²SCAN": {"optical_permittivity": 4.55, "static_permittivity": 17.6, "mean_longitudinal_optical_phonon_meV": 83}, "masses_of_one_band_and_valley_in_HSE06": {"electron": {"density_of_states": 1.6, "harmonic_mean": 1.3}, "hole": {"density_of_states": 3.1, "harmonic_mean": 2.7}}}, "notes_on_the_results": {"notes_with_values_in_HSE06_unless_they_name_another_method": ["In the search for starts this pair at -2 lay above its separated parts at every Fermi level, so there it isn't bound, and would last only while they can't move.", "In r²SCAN the level lies outside the gap, so one of the two charges would give up its carrier to a band."]}, "run_times": ["HSE06 relaxation and search for lower electronic states in our DFT code, 3 runs (143 atoms): 31 to 36 s each on one H100.", "HSE06 in our DFT code: both charges' relaxations, the points of both curves, and the searches for lower electronic states (143 atoms): 228 s on one H100.", "HSE06 relaxation of the perfect supercell, and band edges in the primitive cell, in our DFT code (144 atoms): 19 s on one H200.", "HSE06 electron–phonon couplings with the band edges in our DFT code (143 atoms): 117 s on one H100.", "DD-r²SCAN in our DFT code: both charges' relaxations, the points of both curves, and the searches for lower electronic states (143 atoms): 316 s on one H100.", "DD-r²SCAN relaxation of the perfect supercell, and band edges in the primitive cell, in our DFT code (144 atoms): 17 s on one H200.", "HISS in our DFT code: both charges' relaxations, the points of both curves, and the searches for lower electronic states (143 atoms): 302 s on one H100.", "HISS relaxation of the perfect supercell, and band edges in the primitive cell, in our DFT code (144 atoms): 49 s on one H200.", "r²SCAN in our DFT code: both charges' relaxations, the points of both curves, and the searches for lower electronic states (143 atoms): 1,629 s on 32 vCPUs (AMD EPYC 9755).", "r²SCAN relaxation of the perfect supercell, and band edges in the primitive cell, in our DFT code (144 atoms): 20 s on 32 vCPUs (AMD EPYC)."]}